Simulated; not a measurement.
{"formula": "GaPSe4", "space_group": "P222", "property": "effective masses", "method": {"name": "r²SCAN+rVV10 without spin–orbit coupling or phonons, as the bare bands' conductivity masses, averaged over each edge's carriers at 300 K", "program": "The DFT code and BoltzTraP2 26.3.1", "known_error": "In our tests against HSE06 with spin–orbit coupling, r²SCAN's mean masses were 8% off for the electrons of 12 semiconductors and 13% off for the holes of nine, which were mostly too light."}, "notes": ["A carrier's mass is the harmonic mean over directions.", "The distance to the next band is the least at one k-point, among the states within 0.1 eV of the edge.", "Coordinates of k are in the reciprocal axes of the conventional cell.", "The remaining notes are on the crystal's structure and ground state.", "The gap in r²SCAN+rVV10 is typically 20 to 30% too narrow, by our tests."], "structure": {"cell": {"a": 6.074, "b": 6.089, "c": 9.105}, "sites": [["Ga", "1a", 0, 0, 0], ["Ga", "1g", 0, 0.5, 0.5], ["P", "1b", 0.5, 0, 0], ["P", "1d", 0, 0, 0.5], ["Se", "4u", 0.2124, 0.2295, 0.3708], ["Se", "4u", 0.2723, 0.2181, 0.875]], "relaxed_in": "r²SCAN+rVV10", "starting_structure": "a calculated one from the Open Quantum Materials Database"}, "values": {"electron_mass_mₑ": 1.4, "electron_masses_by_direction_mₑ": {"along b": 1.1, "along a": 1.2, "along c": 2.7}, "electron_density_of_states_mass_mₑ": 1.6, "effective_density_of_conduction_states_at_300_K_per_cm3": 5.2e+19, "conduction_bottom_at": "Γ", "distance_to_the_next_conduction_band_eV": 0.08, "hole_mass_mₑ": 1.4, "hole_masses_by_direction_mₑ": {"along b": 0.99, "along c": 1.5, "along a": 2.4}, "hole_density_of_states_mass_mₑ": 1.4, "effective_density_of_valence_states_at_300_K_per_cm3": 4.1e+19, "valence_top_at": "zone-boundary point k = (0, 0.5, 0)", "distance_to_the_next_valence_band_eV": 0.29}, "ground_state": {"method": "r²SCAN+rVV10", "program": "dft", "energy_above_hull_meV_per_atom": 45, "magnetic_order": "none"}, "notes_on_the_results": {"notes": ["The remaining notes are on the crystal's structure and ground state.", "The crystal lies 45 meV per atom above another structure of this formula, one built by analogy with a form of GaPS₄, in space group P2_1/c."]}, "run_times": {"this_property": ["r²SCAN+rVV10 single point with band energies, 5 runs (12 atoms, 36 k-points): from 10 s (bands at 36 k-points) to 32 s (bands at 320 k-points) on 16 vCPUs (AMD EPYC), summing to 2.0 min.", "r²SCAN+rVV10 single point with band energies (12 atoms, 36 k-points, bands at 4 k-points): 14 s on 4 vCPUs (Intel Xeon).", "BoltzTraP2, band interpolation and Boltzmann transport (12 atoms, 5 bands, 475 irreducible k-points): 12 s on 4 vCPUs (AMD EPYC).", "Together these used 33 vCPU-minutes."]}}